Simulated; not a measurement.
{"step": "CH3CC* + O* → CH2CC* + OH*", "face": "Mo(110)", "about": "Part of a network of reactions for the thermal atomic layer deposition of Mo on itself. The slab was cut from the crystal at rev-vdW-DF2's lattice (a = 3.149 Å), and is 6.7 Å thick, with its lowest 50% of atoms held. In rev-vdW-DF2's tests of this slab with Cl, CO and an adatom, a finer k-mesh than the energies' moved an energy of adsorption by up to 0.03 eV (1.5%), a wider cell (where the site was the same) by 0.02 eV (0.8%), and more held layers by 0.02 eV (0.9%), where the percentages are of those energies' mean size. ", "method": "Plane-wave PAW DFT in our DFT code. rev-vdW-DF2 made the structures and vibrations, from starts that learned potentials proposed, and r²SCAN+rVV10, optB88-vdW and RPBE are single points on those structures. optB88-vdW is close kin to rev-vdW-DF2, so their agreement shows little, and RPBE has no dispersion, so it binds large fragments too weakly. A star marks what is adsorbed. Each fragment is alone in its cell on a clean face, where a film that grows is crowded and rough. Energies are electronic, with no zero-point energy unless they say so. The slab is Mo64, with its lowest 32 atoms held, in a cell of 1.12 nm² by 22.5 Å, with a dipole correction. Its k-mesh is 2×2 shifted for structures and 3×3 for energies, which are extrapolated from a Gaussian smearing of 0.2 eV. Each energy had a search for lower electronic states. rev-vdW-DF2's also tested for a magnet, and the other methods have spin only where it found one. Wavenumbers are with the slab held still, so by the reduced mass the stretch of a bond to one of its atoms is too low, by up to about half where that atom is much the lighter. Reactants and products are each at their lowest found, and apart, from runs that aren't among those timed here. Atoms count as bonded within 1.22 times the sum of their covalent radii plus 0.1 Å, and hollows of different stacking aren't told apart.", "search": "The learned potential PET-MAD began 18 scans and 40 guesses with the bonds half made, and refined the lowest, which it also tried at 24 other places. Another learned potential climbed from 32 copies of the lowest tops. DFT tried 4 of the lowest paths, and a lower one may exist. Moves between sites and conformers are taken to be faster than the step. One calculator jumped between all these structures, which is the likely cause of any warning on its trajectory's energy.", "known_errors": ["Against 15 barriers of small molecules on Ru, Rh, Ir and NiAl, derived from measurements (three are those of functionals that match molecular beams, one of them RPBE), the mean absolute error was 0.41 eV (46% of the mean size) in rev-vdW-DF2, 0.50 (55%) in r²SCAN+rVV10, 0.35 (39%) in optB88-vdW and 0.16 (18%) in RPBE. On average rev-vdW-DF2 put the 7 from the gas 0.56 eV (77%) too low, the 5 splittings on the surface 0.29 eV (31%) too low and the 3 recombinations 0.28 eV (22%) too high. In rev-vdW-DF2, 29 differences between them of over 0.2 eV (0.87 on average) were 58% off, and 86% had the right sign. So rev-vdW-DF2 missed our pass mark (0.2 eV and 25%, with differences under 50% off and 85% right in sign). RPBE met it. Trends between faces are barely tested. No measured case had a halogen, a precursor or a large ligand, or was on Mo or a silicide.", "A random 162 steps were searched again on PET-MAD alone, about three times as hard and from another seed. In rev-vdW-DF2 its top was over 0.1 eV lower (about 14% of a typical barrier) in 24, and that much higher in 11. Only 10 of the lower ones were converged saddles that lead to the products, and those were at most 0.5 eV lower.", "As a test of the program alone, VASP made r²SCAN+rVV10 single points on the same structures for 1099 steps of smaller fragments without spin. Its barriers differed from our DFT code's by a mean 0.004 eV (0.6% of their mean size), and by at most 0.03."], "outcome": "The top is a saddle that was converged on DFT's forces, with a negative curvature along its mode. DFT relaxations from its two sides gave the structures before and after it. Those could stop at 0.05 eV/Å, so either may be a shelf and no true minimum.", "top_above_the_reactants_eV": {"rev-vdW-DF2": 1.72, "r²SCAN+rVV10": 1.78, "optB88-vdW": 1.81, "RPBE": 1.87, "range": "0.15 eV, 8% of their mean size (0.09 eV without RPBE)"}, "reaction_energy_eV": {"rev-vdW-DF2": 1.27, "r²SCAN+rVV10": 1.3, "optB88-vdW": 1.32, "RPBE": 1.38, "range": "0.11 eV, 8% of their mean size (0.05 eV without RPBE)", "signs": "agree"}, "rates": {"about": "By transition-state theory, at kT/h over the highest in free energy of the top and the two sides, with no tunnelling, diffusion or count of equivalent paths. Where two fragments meet, a constant is per site, and is to be multiplied by both coverages. The adsorbate's atoms vibrate harmonically on a rigid slab, with imaginary modes and those under 50 cm⁻¹ raised to that, which understates the entropy of what is loosely bound.", "°C": [200, 300, 400], "forward": {"rev-vdW-DF2_zero_point_change_to_the_top_eV": -0.15, "rev-vdW-DF2_prefactor_over_the_top_at_300_°C_per_s": "3.0e+12", "log10_rate_constant_per_s": {"rev-vdW-DF2": [-4.2, -1.3, 0.8], "r²SCAN+rVV10": [-4.9, -1.8, 0.4], "optB88-vdW": [-5.2, -2.1, 0.1], "RPBE": [-5.9, -2.6, -0.4], "range": [1.7, 1.3, 1.2], "range_without_RPBE": [1.0, 0.8, 0.7]}}, "backward": {"rev-vdW-DF2_zero_point_change_to_the_top_eV": -0.11, "rev-vdW-DF2_prefactor_over_the_top_at_300_°C_per_s": "3.5e+12", "log10_rate_constant_per_s": {"rev-vdW-DF2": [9.0, 9.6, 10.0], "r²SCAN+rVV10": [8.6, 9.3, 9.8], "optB88-vdW": [8.5, 9.2, 9.7], "RPBE": [8.5, 9.2, 9.7], "range": [0.5, 0.4, 0.3], "range_without_RPBE": [0.5, 0.4, 0.3]}}}, "in_rev-vdW-DF2": {"apart": {"CH3CC*": "C to 3 Mo (×2)", "O*": "O to 3 Mo", "CH2CC*": "C to 3 Mo (×2); C to 1 Mo", "OH*": "O to 3 Mo"}, "along_the_path": {"before": {"eV_against_the_top_on_the_structures_mesh": -1.63, "parting_C3–H6_Å": 1.1, "forming_H6–O7_Å": 2.75, "bonded": "C to 3 Mo (×2); O to 3 Mo"}, "top": {"eV_against_the_top_on_the_structures_mesh": 0.0, "parting_C3–H6_Å": 1.52, "forming_H6–O7_Å": 1.15, "bonded": "C to 3 Mo (×2); C to 1 Mo; H to 1 Mo; O to 3 Mo"}, "after": {"eV_against_the_top_on_the_structures_mesh": -0.46, "parting_C3–H6_Å": 3.57, "forming_H6–O7_Å": 0.97, "bonded": "C to 3 Mo (×2); C to 1 Mo; O to 3 Mo"}}, "at_the_top": {"bonds_to_the_slab_Å": {"C1–Mo(s)": [2.02, 2.21, 2.22], "C2–Mo(s)": [2.2, 2.25, 2.41], "C3–Mo(s)": [2.41], "H6–Mo(s)": [2.16], "O7–Mo(s)": [2.06, 2.06, 2.46]}, "own_bonds_Å": {"C1–C2": 1.37, "C2–C3": 1.45, "C3–H4": 1.09, "C3–H5": 1.1, "H6–O7": 1.15}, "bader_charge_e": -2.1, "bader_charges_e": {"C1": -0.73, "C2": -0.53, "C3": -0.26, "H4": 0.05, "H5": 0.05, "H6": 0.45, "O7": -1.13}, "work_function_eV": {"clean": 4.84, "with_it": 4.64}, "d_band_centre_of_the_bonded_atoms_when_clean_eV": -0.21, "largest_move_of_a_slab_atom_Å": 0.17, "wavenumbers_cm-1": "1040i 138 250 252 348 366 374 395 401 556 600 645 885 913 982 1146 1363 1425 1475 2923 3051", "structure_Å": "C1 0.00 0.00 1.37; C2 1.16 -0.70 1.59; C3 2.04 -1.39 2.51; H4 2.87 -0.82 2.94; H5 1.50 -1.98 3.28; H6 2.24 -2.82 2.01; O7 2.06 -3.80 1.43; Mo(s) 1.54 0.84 0.00; Mo(s) -0.35 -1.72 0.02; Mo(s) -1.30 0.90 0.11; Mo(s) 2.48 -1.74 0.16; Mo(s) 3.45 -4.41 0.04; Mo(s) 0.58 -4.28 0.09"}}, "run_times": ["a search for a fragment's poses with the learned potential PET-MAD (70 atoms): 162 s on 16 vCPUs (AMD EPYC).", "a search for a step's saddles with the learned potential PET-MAD (71 atoms): 387 s on 16 vCPUs (AMD EPYC).", "rev-vdW-DF2 search for a saddle and its ends in our DFT code, with the learned potential PET-MAD choosing the steps, 2 runs (71 atoms): 590 to 1,042 s each on 16 vCPUs (AMD EPYC).", "rev-vdW-DF2 relaxation of a slab in our DFT code (64 atoms): 29 s on 16 vCPUs (AMD EPYC).", "rev-vdW-DF2 single point on a slab in our DFT code, with a search for lower electronic states, 3 runs (64 to 71 atoms): 19 to 312 s each on 16 vCPUs (AMD EPYC).", "r²SCAN+rVV10 single point on a slab in our DFT code, with a search for lower electronic states, 2 runs (64 to 71 atoms): 123 to 226 s each on 16 vCPUs (AMD EPYC).", "optB88-vdW single point on a slab in our DFT code, with a search for lower electronic states, 2 runs (64 to 71 atoms): 37 to 104 s each on 16 vCPUs (AMD EPYC).", "RPBE single point on a slab in our DFT code, with a search for lower electronic states, 2 runs (64 to 71 atoms): 32 to 69 s each on 16 vCPUs (AMD EPYC).", "searches for saddles and their ends with a learned potential, and not DFT (71 atoms): 10 s on one shared H100.", "rev-vdW-DF2 force constants of an adsorbate by finite differences in our DFT code, 2 runs (71 atoms): 267 to 547 s each on 16 vCPUs (AMD EPYC)."]}